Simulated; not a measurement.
{"series": "Ions by the loss of Cp from MCp(vtms), in the gas", "what_changes": "the central atom, M", "about": "These values are gathered from the members' own records, and the series may have further members that aren't given here. A pair of members is compared in the methods that have both. The methods disagree on it if two put it in opposite orders, each by more than any stated margin, and it's otherwise too close to tell if one is within that margin. Signs are counted likewise. A percentage is null where the mean size is within the margin. Agreement between methods doesn't show that they're right.", "quantities": [{"quantity": "the threshold at 0 K of dissociative attachment, with the electron on what is lost, in eV", "methods_and_checks": ["A threshold is the least energy that an electron has to bring for the parts at rest, with no barrier or resonance calculated, and a negative one means that the step gives out energy. Single points in PySCF, in a triple-zeta basis with diffuse functions (quadruple zeta for CCSD(T)), on ωB97X-D3(BJ) structures, with a shared spin–orbit shift and, unless the value is vertical, zero-point energy. A member may never have been made. Each ion has the lowest form that any start reached. Other isomers weren't searched for, and may lie lower. Thresholds of attachment aren't checked against measurements."], "members": [{"member": "e⁻ + CoCp(vtms) → Co(vtms) + Cp⁻", "note": "The methods disagree on the form of Co(vtms): another is lower in B2GP-PLYP-D3(BJ), by up to 0.31 eV. The methods disagree on the spin of Co(vtms): the quartet is lower in PBE0-D3(BJ) and B2GP-PLYP-D3(BJ), by up to 0.11 eV. The relaxed Co(vtms) is taken as the doublet in every method. Its own record has more doubts.", "ωB97M-V": 2.28, "PBE0-D3(BJ)": 2.27, "r²SCAN-D4": 2.31, "B2GP-PLYP-D3(BJ)": 2.44}, {"member": "e⁻ + RhCp(vtms) → Rh(vtms) + Cp⁻", "note": "RhCp(vtms) has 1 further Rh–C contact at a bonding distance (2.47 Å) and 1 further Rh–H contact at a bonding distance (1.88 Å).", "ωB97M-V": 1.7, "PBE0-D3(BJ)": 1.77, "r²SCAN-D4": 1.94, "B2GP-PLYP-D3(BJ)": 2.07}, {"member": "e⁻ + IrCp(vtms) → Ir(vtms) + Cp⁻", "note": "IrCp(vtms) has 1 further Ir–C contact at a bonding distance (2.43 Å) and 1 further Ir–H contact at a bonding distance (1.83 Å).", "ωB97M-V": 2.47, "PBE0-D3(BJ)": 2.54, "r²SCAN-D4": 2.46, "B2GP-PLYP-D3(BJ)": 2.63}], "agreement": {"margin": 0.05, "all methods": {"on_each_member's_sign": {"agree": 3, "disagree": 0}, "on_each_pair's_order": {"agree": 3, "disagree": 0}}, "PBE0-D3(BJ) against ωB97M-V": {"on_each_member's_sign": {"agree": 3, "disagree": 0}, "on_each_pair's_order": {"agree": 3, "disagree": 0}, "mean_difference": 0.0433, "mean_absolute_difference_as_percent_of_the_mean_size": 2.3, "mean_absolute_difference_in_changes_between_members_as_percent_of_their_mean_size": 10.4}, "r²SCAN-D4 against ωB97M-V": {"on_each_member's_sign": {"agree": 3, "disagree": 0}, "on_each_pair's_order": {"agree": 3, "disagree": 0}, "mean_difference": 0.0867, "mean_absolute_difference_as_percent_of_the_mean_size": 4.3, "mean_absolute_difference_in_changes_between_members_as_percent_of_their_mean_size": 32.5}, "B2GP-PLYP-D3(BJ) against ωB97M-V": {"on_each_member's_sign": {"agree": 3, "disagree": 0}, "on_each_pair's_order": {"agree": 3, "disagree": 0}, "mean_difference": 0.23, "mean_absolute_difference_as_percent_of_the_mean_size": 10.7, "mean_absolute_difference_in_changes_between_members_as_percent_of_their_mean_size": 27.3}}}, {"quantity": "the threshold at 0 K of dissociative ionisation, in eV", "methods_and_checks": ["A threshold is the least energy that an electron has to bring for the parts at rest, with no barrier or resonance calculated, and a negative one means that the step gives out energy. Single points in PySCF, in a triple-zeta basis with diffuse functions (quadruple zeta for CCSD(T)), on ωB97X-D3(BJ) structures, with a shared spin–orbit shift and, unless the value is vertical, zero-point energy. A member may never have been made. Each ion has the lowest form that any start reached. Other isomers weren't searched for, and may lie lower. The check that follows covers only the members that are marked as within it. On 16 measured thresholds of dissociative ionisation (of halomethanes, three hydrides and three carbonyls), ωB97M-V is off by a mean of 0.25 eV (2.1%), which passes the limit of 3% that was set beforehand, as do its trends."], "members": [{"member": "e⁻ + CoCp(vtms) → Co(vtms)⁺ (rearranged) + Cp + 2 e⁻", "note": "Co(vtms)⁺ has 1 new Co–C contact at a bonding distance (2.30 Å). So this value isn't comparable with an intact ion's. In the reference determinant of B2GP-PLYP-D3(BJ), CoCp(vtms) is a mixture of spins (⟨S²⟩ is 2.50, against 2.00 for a pure triplet), which makes B2GP-PLYP-D3(BJ) less sure. ", "ωB97M-V": 9.46, "PBE0-D3(BJ)": 9.47, "r²SCAN-D4": 9.69, "B2GP-PLYP-D3(BJ)": 9.1}, {"member": "e⁻ + RhCp(vtms) → Rh(vtms)⁺ (rearranged) + Cp + 2 e⁻", "note": "RhCp(vtms) has 1 further Rh–C contact at a bonding distance (2.47 Å) and 1 further Rh–H contact at a bonding distance (1.88 Å). Rh(vtms)⁺ has 1 stretched or broken Si–C bond (2.95 Å), 1 new Rh–Si contact at a bonding distance (2.37 Å) and 1 new Rh–C contact at a bonding distance (1.96 Å). So this value isn't comparable with an intact ion's.", "ωB97M-V": 9.9, "PBE0-D3(BJ)": 9.78, "r²SCAN-D4": 9.64, "B2GP-PLYP-D3(BJ)": 9.92}, {"member": "e⁻ + IrCp(vtms) → Ir(vtms)⁺ (rearranged) + Cp + 2 e⁻", "note": "IrCp(vtms) has 1 further Ir–C contact at a bonding distance (2.43 Å) and 1 further Ir–H contact at a bonding distance (1.83 Å). Ir(vtms)⁺ has 1 stretched or broken Si–C bond (3.12 Å), 1 new Ir–Si contact at a bonding distance (2.36 Å) and 1 new Ir–C contact at a bonding distance (1.97 Å). So this value isn't comparable with an intact ion's.", "ωB97M-V": 10.27, "PBE0-D3(BJ)": 10.1, "r²SCAN-D4": 9.84, "B2GP-PLYP-D3(BJ)": 10.19}], "agreement": {"margin": 0.05, "all methods": {"on_each_member's_sign": {"agree": 3, "disagree": 0}, "on_each_pair's_order": {"agree": 2, "disagree": 0, "too_close_to_tell": 1}}, "PBE0-D3(BJ) against ωB97M-V": {"on_each_member's_sign": {"agree": 3, "disagree": 0}, "on_each_pair's_order": {"agree": 3, "disagree": 0}, "mean_difference": -0.0933, "mean_absolute_difference_as_percent_of_the_mean_size": 1.0, "mean_absolute_difference_in_changes_between_members_as_percent_of_their_mean_size": 22.2}, "r²SCAN-D4 against ωB97M-V": {"on_each_member's_sign": {"agree": 3, "disagree": 0}, "on_each_pair's_order": {"agree": 2, "disagree": 0, "too_close_to_tell": 1}, "mean_difference": -0.153, "mean_absolute_difference_as_percent_of_the_mean_size": 3.1, "mean_absolute_difference_in_changes_between_members_as_percent_of_their_mean_size": 81.5}, "B2GP-PLYP-D3(BJ) against ωB97M-V": {"on_each_member's_sign": {"agree": 3, "disagree": 0}, "on_each_pair's_order": {"agree": 3, "disagree": 0}, "mean_difference": -0.14, "mean_absolute_difference_as_percent_of_the_mean_size": 1.6, "mean_absolute_difference_in_changes_between_members_as_percent_of_their_mean_size": 46.9}}}, {"quantity": "the threshold at 0 K of dissociative attachment, with the electron on what remains, in eV", "methods_and_checks": ["A threshold is the least energy that an electron has to bring for the parts at rest, with no barrier or resonance calculated, and a negative one means that the step gives out energy. Single points in PySCF, in a triple-zeta basis with diffuse functions (quadruple zeta for CCSD(T)), on ωB97X-D3(BJ) structures, with a shared spin–orbit shift and, unless the value is vertical, zero-point energy. A member may never have been made. Each ion has the lowest form that any start reached. Other isomers weren't searched for, and may lie lower. Thresholds of attachment aren't checked against measurements."], "members": [{"member": "e⁻ + CoCp(vtms) → Co(vtms)⁻ + Cp", "note": "The methods disagree on the spin of Co(vtms)⁻: the singlet is lower in B2GP-PLYP-D3(BJ), by up to 0.36 eV. The relaxed Co(vtms)⁻ is taken as the triplet in every method. In the reference determinant of B2GP-PLYP-D3(BJ), CoCp(vtms) is a mixture of spins (⟨S²⟩ is 2.50, against 2.00 for a pure triplet), which makes B2GP-PLYP-D3(BJ) less sure. Its own record has more doubts.", "ωB97M-V": 3.52, "PBE0-D3(BJ)": 3.4, "r²SCAN-D4": 3.32, "B2GP-PLYP-D3(BJ)": 3.72}, {"member": "e⁻ + RhCp(vtms) → Rh(vtms)⁻ + Cp", "note": "RhCp(vtms) has 1 further Rh–C contact at a bonding distance (2.47 Å) and 1 further Rh–H contact at a bonding distance (1.88 Å).", "ωB97M-V": 2.88, "PBE0-D3(BJ)": 2.81, "r²SCAN-D4": 2.74, "B2GP-PLYP-D3(BJ)": 2.78}, {"member": "e⁻ + IrCp(vtms) → Ir(vtms)⁻ + Cp", "note": "IrCp(vtms) has 1 further Ir–C contact at a bonding distance (2.43 Å) and 1 further Ir–H contact at a bonding distance (1.83 Å).", "ωB97M-V": 3.51, "PBE0-D3(BJ)": 3.41, "r²SCAN-D4": 3.18, "B2GP-PLYP-D3(BJ)": 3.39}], "agreement": {"margin": 0.05, "all methods": {"on_each_member's_sign": {"agree": 3, "disagree": 0}, "on_each_pair's_order": {"agree": 2, "disagree": 0, "too_close_to_tell": 1}}, "PBE0-D3(BJ) against ωB97M-V": {"on_each_member's_sign": {"agree": 3, "disagree": 0}, "on_each_pair's_order": {"agree": 2, "disagree": 0, "too_close_to_tell": 1}, "mean_difference": -0.0967, "mean_absolute_difference_as_percent_of_the_mean_size": 2.9, "mean_absolute_difference_in_changes_between_members_as_percent_of_their_mean_size": 7.8}, "r²SCAN-D4 against ωB97M-V": {"on_each_member's_sign": {"agree": 3, "disagree": 0}, "on_each_pair's_order": {"agree": 2, "disagree": 0, "too_close_to_tell": 1}, "mean_difference": -0.223, "mean_absolute_difference_as_percent_of_the_mean_size": 6.8, "mean_absolute_difference_in_changes_between_members_as_percent_of_their_mean_size": 29.7}, "B2GP-PLYP-D3(BJ) against ωB97M-V": {"on_each_member's_sign": {"agree": 3, "disagree": 0}, "on_each_pair's_order": {"agree": 2, "disagree": 0, "too_close_to_tell": 1}, "mean_difference": -0.00667, "mean_absolute_difference_as_percent_of_the_mean_size": 4.2, "mean_absolute_difference_in_changes_between_members_as_percent_of_their_mean_size": 50.0}}}]}